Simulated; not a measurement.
{"step": "MoOCl4* → MoCl4* + O*", "covered_by": "I*, 7 in the cell, or 5.6 a nm²", "face": "tetragonal MoSi₂(112)", "about": "Part of a network of reactions for the thermal atomic layer deposition of MoSi2 on itself. The slab was cut from the crystal at rev-vdW-DF2's lattice (a = 3.215, c = 7.867 Å), and is 8.3 Å thick, with its lowest 57% of atoms held and Si outermost. In rev-vdW-DF2 it had the lowest surface energy of 19 endings of 9 low-index faces that aren't polar, each in its smallest cell, at chemical potentials midway between those of the film's equilibria with its two neighbouring solids. In rev-vdW-DF2's tests of this slab with Cl, CO and an adatom, a finer k-mesh than the energies' moved an energy of adsorption by up to 0.02 eV (1.8%), a wider cell (where the site was the same) by 0.03 eV (2.3%), and more held layers by 0.09 eV (7.4%), where the percentages are of those energies' mean size. Its outer atoms shift off their symmetric places, in patterns that lie within 0.02 eV a cell of one another. The film is taken to be this form of the crystal, though it may grow in another, or be amorphous.", "method": "Plane-wave PAW DFT in our DFT code. rev-vdW-DF2 made the structures and vibrations, from starts that learned potentials proposed, and r²SCAN+rVV10, optB88-vdW and RPBE are single points on those structures. optB88-vdW is close kin to rev-vdW-DF2, so their agreement shows little. RPBE has no dispersion, so it binds large fragments too weakly, to the slab and to each other. A star marks what is adsorbed. Energies are electronic, with no zero-point energy unless they say so. PET-MAD ran with D3 dispersion. The slab is Mo24Si60, with its lowest 48 atoms held, in a cell of 1.24 nm² by 25 Å, with a dipole correction. Its k-mesh is 2×2 shifted for structures and 3×3 for energies, which are extrapolated from a Gaussian smearing of 0.2 eV. Each energy had a search for lower electronic states. rev-vdW-DF2's also tested for a magnet, and the other methods have spin only where it found one. In a bond or a structure the slab's atoms are marked (s) and the layer's (l), and z is from the slab's highest atom under the layer alone. Atoms count as bonded within 1.22 times the sum of their covalent radii plus 0.1 Å, and hollows of different stacking aren't told apart. Wavenumbers are with the slab held still, so by the reduced mass the stretch of a bond to one of its atoms is too low, by up to about half where that atom is much the lighter. The layer is held still too, so the stretch of a heavy atom's bond to one of its light atoms can be several times too low. The layer's copies are spectators, and whatever the equation names is added to them. Every structure has that same count, which stay whole on the slab but are arranged anew, and its energy is taken against the layer alone, as its own search arranged it, which needn't be the lowest way. What is added can squeeze the spectators into the rest of a small cell, which can cost more than on a wide face at this coverage. Only a metal atom that is added, bare or in a complex, may bond to spectators, and not if one of its ligands is their like. Any other bond to one counts as another species, and so as another step. Whether such a layer would form, or last at a process's temperature, isn't tested here. Each reactant and product is at its lowest found, in a cell of its own with the whole layer. But MoOCl4* was sought by landing the free molecule, so a lower form may lie behind a barrier. A path may pass through such a form, and the values still count from the given one.", "the_layer_alone_in_rev-vdW-DF2": {"copies_by_their_bonds": {"I to 1 Si": 6, "I to 1 Mo and 2 Si": 1}, "it_rebuilds_the_face": "It moves atoms of the slab by up to about 1.0 Å."}, "search": "The learned potential PET-MAD began 18 scans and 40 guesses with the bonds half made, tried tops in 80 further arrangements of the spectators, and refined the lowest. DFT tried 3 of its lowest paths, and a lower one may exist. Moves between sites, of the spectators too, are taken to be faster than the step.", "known_errors": ["Against 15 barriers of small molecules on Ru, Rh, Ir and NiAl, derived from measurements (three are those of functionals that match molecular beams, one of them RPBE), the mean absolute error was 0.41 eV (46% of the mean size) in rev-vdW-DF2, 0.50 (55%) in r²SCAN+rVV10, 0.35 (39%) in optB88-vdW and 0.16 (18%) in RPBE. On average rev-vdW-DF2 put the 7 from the gas 0.56 eV (77%) too low, the 5 splittings on the surface 0.29 eV (31%) too low and the 3 recombinations 0.28 eV (22%) too high. In rev-vdW-DF2, 29 differences between them of over 0.2 eV (0.87 on average) were 58% off, and 86% had the right sign. So rev-vdW-DF2 missed our pass mark (0.2 eV and 25%, with differences under 50% off and 85% right in sign). RPBE met it. Trends between faces are barely tested. No measured case had a halogen, a precursor or a large ligand, or was on Mo or a silicide.", "In all 26 whole reactions that were checked against tabulated enthalpies (of metal halides, carbonyls and RuO₄), all four methods put the way from the gaseous precursor to the film too far uphill, by a mean 1.6 to 1.9 eV a molecule (47% to 57% of the mean size). Their spread doesn't show this error, and how it's shared among the steps is unknown.", "That check is of clean faces. Among spectators only two values were checked, water's binding among O on Ru and CO's barrier to burning among O on Rh (with 0.44 of a layer, against the measured 0.5), and the mean absolute error was 0.18 eV (20% of the mean size) in rev-vdW-DF2, 0.33 (37%) in r²SCAN+rVV10, 0.18 (21%) in optB88-vdW and 0.27 (30%) in RPBE. These are too few for a pass.", "A lower arrangement may exist. A fragment that is no step's reactant has seldom had such a start.", "Of 161 random states and tops on covered faces, a search twice as long from another seed found one lower by over 0.1 eV for 29 (18%), by 1.12 eV at most, and only a higher one for 25. It found one for 1 of the 2 that had none.", "In 14 random cases with no spin in the narrower cells, VASP's r²SCAN+rVV10 gave the saddles' heights over their two ends within 0.008 eV of this program's on average (1.0% of their mean size), and 0.04 eV at worst."], "outcome": "The top is a saddle that was converged on DFT's forces, with a negative curvature along its mode. DFT relaxations from its two sides gave the structures before and after it. Those could stop at 0.05 eV/Å, so either may be a shelf and no true minimum.", "top_above_the_reactants_eV": {"covered": {"r²SCAN+rVV10": 1.82, "optB88-vdW": 1.63, "RPBE": 2.32}}, "top_above_the_free_molecule_eV": {"covered": {"r²SCAN+rVV10": -0.11, "optB88-vdW": 0.11, "RPBE": 3.07, "signs": "differ"}}, "rates": {"about": "By transition-state theory, at kT/h over the highest in free energy of the top and the two sides, with no tunnelling, diffusion or count of equivalent paths. Where two fragments meet, a constant is per site, and is to be multiplied by both coverages. The adsorbate's atoms vibrate harmonically on a rigid slab, with imaginary modes and those under 50 cm⁻¹ raised to that, which understates the entropy of what is loosely bound. They leave out the layer's own vibrations and the entropy of its arrangements. The products apart have no energy here, so no rise to them is counted.", "°C": [200, 300, 400], "forward": {"rev-vdW-DF2_zero_point_change_to_the_top_eV": 0.0, "rev-vdW-DF2_prefactor_over_the_top_at_300_°C_per_s": "1.6e+12", "log10_rate_constant_per_s": {"rev-vdW-DF2": [-4.8, -1.9, 0.2], "r²SCAN+rVV10": [-7.2, -3.8, -1.4], "optB88-vdW": [-5.2, -2.1, 0.0], "RPBE": [-12.5, -8.2, -5.2], "range_without_RPBE": [2.4, 1.9]}}, "from_the_gas": {"about": "Of an ideal gas that is trapped at every collision, and then either leaves or takes this step, on 15 sites a nm². It assumes a free way to where the path begins, which may be a ready hole in the layer, so the real chance may be orders of magnitude lower.", "collisions_per_site_and_s_at_10_Pa": [5100.0, 4600.0, 4300.0], "log10_chance_per_collision_if_the_way_in_is_free": {"rev-vdW-DF2": [-8.2, -7.6, -7.1], "r²SCAN+rVV10": [-4.5, -4.5, -4.5], "optB88-vdW": [-6.8, -6.5, -6.2], "RPBE": [-38.4, -32.5, -28.4], "range": [33.9, 28.0, 23.9], "range_without_RPBE": [3.7, 3.1, 2.6]}}}, "in_rev-vdW-DF2": {"apart": {"MoOCl4*": "Cl to 1 Si; O to 1 Si; Mo to a spectator's I", "MoCl4*": "Mo to 1 Mo and 2 Si; Cl to 1 Si (×2); Mo to a spectator's I"}, "along_the_path": {"before": {"eV_against_the_top_on_the_structures_mesh": -0.46, "parting_Mo1–O6_Å": 2.48, "bonded": "Cl to 1 Si (×2); O to 1 Mo and 2 Si; Mo to a spectator's I"}, "top": {"eV_against_the_top_on_the_structures_mesh": 0.0, "parting_Mo1–O6_Å": 3.13, "bonded": "Mo to 1 Si; Cl to 1 Si; O to 1 Mo and 2 Si; Mo to a spectator's I"}, "after": {"eV_against_the_top_on_the_structures_mesh": -0.42, "parting_Mo1–O6_Å": 3.93, "bonded": "Mo to 1 Si; O to 1 Mo and 2 Si"}}, "at_the_top": {"bonds_to_the_slab_Å": {"Mo1–Si(s)": [2.65], "Cl3–Si(s)": [2.48], "O6–Si(s)": [1.71, 1.75], "O6–Mo(s)": [2.18]}, "own_bonds_Å": {"Mo1–Cl2": 2.28, "Mo1–Cl3": 2.4, "Mo1–Cl4": 2.31, "Mo1–Cl5": 2.31}, "bader_charge_e": -2.08, "bader_charges_e": {"Mo1": 1.49, "Cl2": -0.47, "Cl3": -0.52, "Cl4": -0.45, "Cl5": -0.54}, "work_function_eV": {"the_layer_alone": 5.22, "with_it": 5.36}, "moment_of_the_cell_μB": 1.26, "wavenumbers_cm-1": "120i 45 58 67 75 95 105 127 146 154 176 298 319 350 370 388 432 637", "to_the_nearest_spectators_Å": ["Mo1–I(l) 3.02", "Cl2–I(l) 3.29", "Cl5–I(l) 3.43"], "structure_Å": "Mo1 0.00 0.00 2.06; Cl2 -1.16 1.96 2.16; Cl3 -1.94 -1.42 2.17; Cl4 0.00 -0.33 4.35; Cl5 1.72 -1.50 1.75; O6 0.59 2.21 -0.08; Si(s) -1.27 -0.78 -0.13; Mo(s) 0.48 0.62 -1.56; Si(s) -0.42 3.35 -0.85; Si(s) 2.34 2.11 -0.16; I(l) 2.43 1.76 2.42; I(l) -4.44 1.65 2.23; I(l) 0.36 -4.56 0.99"}}, "notes": ["MoOCl4* is bound differently on the clean face (Mo to 1 Mo and 1 Si; Cl to 1 Si (×3)), so the two faces' values are of unlike states.", "The clean face's top is no saddle.", "In RPBE the reactant lies above the free molecule at this structure, so barriers and rates from that state mean little there."], "doubts": ["The barrier to getting through the layer from the gas has no estimate here, and may be what limits this step.", "Some of these results are doubtful; see the notes after them."], "notes_on_the_results": {"doubts": ["MoOCl4*, with the layer, moves an atom of the slab by about 1.1 Å, so it doesn't simply lie on the face as that was cut.", "MoOCl4* on the clean face moves distant atoms of the slab by up to 0.46 Å, so its energy may include a change of the face itself.", "On PET-MAD 17 of 64 starts of MoOCl4* on the clean face broke up, so it may split as it lands. Its state is only the lowest that stayed whole.", "MoCl4*, with the layer, moves an atom of the slab by about 1.02 Å, so it doesn't simply lie on the face as that was cut.", "On PET-MAD 25 of 112 starts of MoCl4* on the clean face broke up, so it may split as it lands. Its state is only the lowest that stayed whole.", "The top, with the layer, moves an atom of the slab by about 0.97 Å, so it doesn't simply lie on the face as that was cut.", "The clean face's top moves distant atoms of the slab by up to 0.54 Å, so its energy may include a change of the face itself."]}, "run_times": ["a search for a fragment's layers with the learned potential PET-MAD (102 atoms): 2,400 s on 16 vCPUs (AMD EPYC).", "anneals by molecular dynamics, and relaxations with a learned potential, and not DFT (91 atoms): 99 s on one shared H100.", "relaxations with a learned potential, and not DFT (91 atoms): 2 s on one shared H100.", "rev-vdW-DF2 relaxation of a slab in our DFT code, 5 runs (91 atoms): 82 to 159 s each on 16 vCPUs (AMD EPYC, Intel Xeon).", "rev-vdW-DF2 single point on a slab in our DFT code, with a search for lower electronic states, 3 runs (91 to 97 atoms): 75 to 506 s each on 16 vCPUs (AMD EPYC, Intel Xeon).", "a search for a fragment's poses with the learned potential PET-MAD (90 atoms): 503 s on 16 vCPUs (AMD EPYC).", "a search for a step's saddles with the learned potential PET-MAD, 2 runs (90 to 97 atoms): 2,118 to 2,173 s each on 16 vCPUs (AMD EPYC).", "a search for a fragment's poses among spectators with the learned potential PET-MAD (97 atoms): 2,454 s on 16 vCPUs (Intel Xeon).", "rev-vdW-DF2 search for a saddle and its ends in our DFT code, with the learned potential PET-MAD choosing the steps (97 atoms): 3,209 s on 16 vCPUs (AMD EPYC).", "r²SCAN+rVV10 single point on a slab in our DFT code, with a search for lower electronic states, 2 runs (91 to 97 atoms): 192 to 1,022 s each on 16 vCPUs (AMD EPYC, Intel Xeon).", "optB88-vdW single point on a slab in our DFT code, with a search for lower electronic states, 2 runs (91 to 97 atoms): 60 to 291 s each on 16 vCPUs (AMD EPYC).", "RPBE single point on a slab in our DFT code, with a search for lower electronic states, 2 runs (91 to 97 atoms): 61 to 295 s each on 16 vCPUs (AMD EPYC).", "rev-vdW-DF2 force constants of an adsorbate by finite differences in our DFT code (97 atoms): 1,667 s on 16 vCPUs (Intel Xeon)."]}